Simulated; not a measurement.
{"formula": "LaY2Cu6", "space_group": "P6/mmm", "property": "relaxed structure and formation energy", "method": {"name": "r²SCAN", "program": "dft", "known_error": "On alloys and other crystals with few anions or none in our tests, it missed measured formation enthalpies by 0.05 eV per atom and volumes by 1.5% on average. Its competing phases and elements may have used any of our builds. Put on one zero, their energies agreed within 0.13 meV per atom in nine of ten, but about one magnetic run in fifty ended in another state."}, "notes": ["A learned potential took the relaxation's first steps, and DFT finished it. No distortion of lower symmetry was looked for, except any that an order of spins or orbitals brings, so the crystal may be unstable against one.", "The hull is built from a list of measured and predicted phases of these elements, in the same method. Most of those were relaxed by a learned potential and then loosely by DFT, which in a few left the potential's cell as it was.", "In our tests the cohesive energies of 22 transition metals missed by 0.4 eV per atom on average, and a compound carries its elements' errors in proportion.", "The states at the Fermi level are averaged over about 0.1 eV.", "The formation energy is relative to double hcp La, hcp Y (ferromagnetic in r²SCAN, unlike the real metal; the moments lower that metal by about 40 meV per Y atom) and fcc Cu.", "Our list of phases has no other structure of this formula, so none was compared."], "structure": {"cell": {"a": 7.338, "c": 3.658}, "sites": [["La", "1a", 0, 0, 0], ["Y", "2c", "1/3", "2/3", 0], ["Cu", "6k", 0.3369, 0, 0.5]], "relaxed_in": "r²SCAN", "before_relaxation": {"source": "a calculated one from the Alexandria database", "space_group": "P6/mmm", "cell": {"a": 7.374, "c": 3.702}, "sites": [["La", "1a", 0, 0, 0], ["Y", "2c", "1/3", "2/3", 0], ["Cu", "6k", 0.3363, 0, 0.5]]}}, "values": {"formation_energy_eV_per_atom": -0.211, "energy_above_hull_meV_per_atom": 16, "cohesive_energy_eV_per_atom": 4.16, "band_gap_eV": 0.0, "states_at_fermi_level_per_eV_per_atom": 0.68, "unenhanced_sommerfeld_coefficient_mJ_per_K2_per_mol_of_atoms": 1.6, "density_g_per_cm3": 6.79, "volume_Å3_per_atom": 18.95, "magnetic_order": "none", "dimensions_of_bonding": 3, "is_polar": false, "nearest_neighbours_Å": {"Cu–Cu": 2.39, "Y–Cu": 3.04, "La–Cu": 3.08}, "neighbours": {"La": "12 Cu at 3.08 Å and 2 La at 3.66 Å", "Y": "12 Cu at 3.04 Å and 2 Y at 3.66 Å", "Cu": "3 Cu (1 at 2.39 and 2 at 2.47 Å), 4 Y at 3.04 Å and 2 La at 3.08 Å"}, "lowest_mixture_of_other_formulas": [{"formula": "YCu2", "space_group": "Imma", "share_of_atoms": 0.667, "formation_energy_eV_per_atom": -0.244, "structure_is_from": "the Materials Project"}, {"formula": "LaCu2", "space_group": "P6/mmm", "share_of_atoms": 0.333, "formation_energy_eV_per_atom": -0.195, "structure_is_from": "the Materials Project"}], "energy_above_that_mixture_meV_per_atom": 16}, "notes_on_the_results": {"notes": ["The relaxed crystal is itself among the listed phases, one from Alexandria.", "No lower state came from starting with parallel or opposed spins."]}, "run_times": {"relaxation_and_ground_state": ["The learned potential PET-MAD, first guess at the structure, which DFT may not use (9 atoms): 18 s on 4 vCPUs (AMD EPYC).", "r²SCAN single point, 10 runs: from 10 s (9 atoms, 250 k-points, light settings) to 28 s (18 atoms, 5×5×5 k-mesh, spin-polarised, light settings) on 4 vCPUs (AMD EPYC), summing to 2.7 min.", "r²SCAN single point, 2 runs (18 atoms, 180 k-points, spin-polarised, light settings): 16 to 21 s each on 16 vCPUs (AMD EPYC).", "r²SCAN relaxation (9 atoms, 250 k-points, 4 steps): 16 s on 4 vCPUs (AMD EPYC).", "r²SCAN relaxation (9 atoms, 686 k-points, 4 steps): 11 s on 16 vCPUs (AMD EPYC).", "r²SCAN single point with band energies (9 atoms, 297 k-points, bands at 132 k-points): 8 s on 16 vCPUs (AMD EPYC).", "Together these used 28 vCPU-minutes."]}}